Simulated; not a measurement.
{"conductor": "HfSi2 (C49)", "space_group": "Cmcm (63)", "shape": "a free-standing wire along [001]", "atoms_in_the_bare_cut's_repeat": "Hf5Si10", "nominal_diameter_nm_at_r²SCAN's_lattice": 0.92, "series": ["The wires of HfSi2 (C49) along [001]"], "about": "The ballistic conductance counts the channels that are open along the current, with the atoms at rest. It's the most that this perfect periodic structure could pass, with ideal contacts, and isn't a resistivity: a real line conducts far less once it's longer than a mean free path, and roughness can scatter its surface's states most.", "method": "Plane-wave PAW DFT in VASP, in r²SCAN, PBEsol and RPBE, at 450 eV, with the datasets Si and Hf_pv, about 11 Å of vacuum and no dipole correction. The structure is r²SCAN's, and in PBEsol and RPBE it's scaled evenly to that method's own bulk volume, without being relaxed again. The self-consistent run, which gives the work function, has a Gaussian smearing of 0.06 eV, and k-points that span 60 Å or more. In its fixed potential we took the bands and their slopes at 54 k-points in r²SCAN, on a mesh that is 3 times as fine near the Fermi level. Our own script then continued each level linearly across its cell of that mesh, found the chemical potential at 300 K, and averaged the number of open channels over the electrons' energies. The bulk's values are calculated likewise, along the same direction. The nominal diameter and cross-section are those of a cylinder that holds the conductor's atoms at the bulk's mean volume for an atom. The excess energy is at 0 K, over as much of the bulk crystal as its atoms make. 1 fΩ m² is 10⁻¹⁵ Ω m², and one quantum is 77.5 µS.", "structure_found_by": "Of the round cuts of about this diameter through the crystal, we took the one that breaks the fewest bonds for its girth and keeps near the formula, by a count of bonds and not by DFT. It keeps r²SCAN's bulk lattice along its axis, in the shortest repeat. PBEsol relaxed all its atoms, both as cut and from a shaken start with no symmetry. The shaken one ended no lower, to within 6 meV, so r²SCAN then relaxed the other. Longer repeats and other packings weren't searched, so it needn't be the lowest form, and a real wire might reconstruct or break up. r²SCAN's relaxation has 0.1 eV of smearing, and k-points that span 80 Å or more. With those it also tried a start with parallel moments and one with mixed signs. The cell is 0.060 eV lower with moments, so it was relaxed again with them, and the other methods start from those. Each method's final run also started from larger moments, whose state is taken, with no further relaxation, if it's over 3 meV lower. r²SCAN was also searched again with its final run's settings, from parallel and mixed moments, and the lowest settled state is taken if it's over 3 meV lower, in that method alone and with no further relaxation. Another magnetic order may be lower still.", "tests": "Our sums gave free electrons' exact conductance within 1% in one, two and three dimensions, but they can miscount at a node or a small gap, usually upwards, unless the mesh there is very fine. Several metals' bulk conductances are within about 1% of those that a second code, our DFT code, gave by another method, and CoSi's and CuAl2's within 3%. A finer mesh moved most tested bulks' by at most about 1%. In six wires, of Cu, Ru, Mo, NiAl, CoSi and NbAs, a cutoff of 600 eV, 5 Å more vacuum or denser k-points in the self-consistent run moved r²SCAN's conductance by at most 1.3%, its excess energy by 0.2% and its work function by 0.09 eV (2%). Two other settings matter more. ", "lab_check": "The conductance hasn't been checked against measurements. The work functions missed our check, on 24 clean faces of ten elements, in films of 1.5 nm or more, against Derry, Kern and Worth's recommended values (as arXiv:1902.07811 quotes them). On average r²SCAN's were 0.28 eV (5.9%) off, PBEsol's 0.20 eV (4.2%) and RPBE's 0.41 eV (8.7%), mostly too low, where our mark was 5%. Their changes between faces were 38 to 43% off, against a mark of 35%, though about 89% had the right sign.", "doubts": ["Some of these results are doubtful; see the notes after them."], "results": {"r²SCAN": {"ballistic_conductance_along": {"[001]": {"in_quanta_of_2e2_over_h": 1.74, "per_area_of_the_cross_section_per_fOhm_m2": 0.202, "the_bulk's_per_fOhm_m2": 0.417, "over_the_bulk's": 0.484, "quanta_with_the_chemical_potential_shifted_by_eV": {"-0.2": 3.27, "-0.1": 2.85, "+0.1": 2.37, "+0.2": 2.79}, "percent_in_the_up_spin": 41, "conductivity_over_the_bulk's_if_all_states_had_one_lifetime": 0.247}}, "density_of_states_at_the_chemical_potential_per_eV_and_atom_of_the_conductor": 0.334, "the_bulk's_density_of_states": 0.216, "work_function_eV": 4.37, "excess_energy_eV_per_atom": 0.878, "excess_energy_per_nominal_surface_J_m2": 2.0, "moments_in_the_atoms'_spheres_muB": {"least": -0.01, "most": 0.35, "sum": 0.51}}, "PBEsol": {"lengths_scaled_by": 0.9942, "ballistic_conductance_along": {"[001]": {"in_quanta_of_2e2_over_h": 2.42, "per_area_of_the_cross_section_per_fOhm_m2": 0.284, "the_bulk's_per_fOhm_m2": 0.422, "over_the_bulk's": 0.674, "quanta_with_the_chemical_potential_shifted_by_eV": {"-0.2": 3.64, "-0.1": 3.02, "+0.1": 2.72, "+0.2": 2.73}, "percent_in_the_up_spin": 51, "conductivity_over_the_bulk's_if_all_states_had_one_lifetime": 0.215}}, "density_of_states_at_the_chemical_potential_per_eV_and_atom_of_the_conductor": 0.626, "the_bulk's_density_of_states": 0.227, "work_function_eV": 4.37, "excess_energy_eV_per_atom": 0.935, "excess_energy_per_nominal_surface_J_m2": 2.16, "moments_in_the_atoms'_spheres_muB": {"least": -0.01, "most": 0.17, "sum": 0.28}}, "RPBE": {"lengths_scaled_by": 1.0101, "ballistic_conductance_along": {"[001]": {"in_quanta_of_2e2_over_h": 2.13, "per_area_of_the_cross_section_per_fOhm_m2": 0.242, "the_bulk's_per_fOhm_m2": 0.429, "over_the_bulk's": 0.565, "quanta_with_the_chemical_potential_shifted_by_eV": {"-0.2": 3.66, "-0.1": 3.18, "+0.1": 2.88, "+0.2": 2.42}, "percent_in_the_up_spin": 43, "conductivity_over_the_bulk's_if_all_states_had_one_lifetime": 0.223}}, "density_of_states_at_the_chemical_potential_per_eV_and_atom_of_the_conductor": 0.491, "the_bulk's_density_of_states": 0.244, "work_function_eV": 4.21, "excess_energy_eV_per_atom": 0.763, "excess_energy_per_nominal_surface_J_m2": 1.71, "moments_in_the_atoms'_spheres_muB": {"least": -0.01, "most": 0.27, "sum": 0.43}}, "PBEsol+SOC": {"no_result": "It's magnetic in PBEsol, and we added spin–orbit coupling only where there are no moments."}}, "agreement_on_the_conductance_per_area": {"[001]": {"range_across_methods_as_percent_of_their_mean": 34, "it_is": "below the bulk's in every method"}}, "inside_the_wire": {"about": "In r²SCAN. The shares of the conductance along [001] weigh each state by its projections on the atoms' spheres, which favour d orbitals.", "a_bond_joins_atoms_of_the_ideal_cut_within_A": 3.23, "percent_of_the_bulk's_bonds_lost": 28, "mean_change_in_a_bond's_length_percent": 2.8, "widest_distance_across_between_nuclei_A": 9.3, "percent_of_atoms_that_lost_a_bond": 73, "percent_of_the_conductance_on_those": 88}, "structure_in_r²SCAN": {"repeat_A": [[3.6376, 0.0, 0.0]], "currents'_directions": {"[001]": [1.0, 0.0, 0.0]}, "atoms_A": [["Si", 2.728, 5.571, 8.492], ["Hf", 0.909, 3.483, 8.032], ["Si", 0.909, 5.301, 10.218], ["Hf", 0.909, 7.755, 8.628], ["Si", 0.909, 5.966, 6.712], ["Si", 2.728, 2.11, 6.319], ["Hf", 2.728, 3.469, 10.602], ["Si", 2.728, 1.374, 8.813], ["Si", 2.728, 7.418, 6.264], ["Si", 0.909, 1.516, 10.362], ["Hf", 2.728, 6.978, 11.019], ["Si", 0.909, 0.652, 7.181], ["Si", 2.728, 9.491, 9.824], ["Hf", 2.728, 4.563, 5.556], ["Si", 0.909, 8.978, 11.232]], "their_moments_muB": [0.0, 0.01, 0.0, 0.05, -0.01, 0.0, 0.02, 0.0, 0.01, 0.01, 0.03, 0.0, -0.01, 0.35, 0.03]}, "notes_on_the_results": {"doubts": ["An atom moved by 1.5 Å from the ideal cut, so this has partly rebuilt itself, and may no longer have the named faces or the crystal's packing.", "It has moments in r²SCAN, unlike the bulk in these runs. r²SCAN tends to overestimate a metal's moments, so they may be too large or spurious.", "In r²SCAN the conductance changes by over half within 0.1 eV of the chemical potential, so a small error in the levels would move it much."]}, "run_times": ["r²SCAN relaxation of a bulk crystal, in VASP, 2 runs (6 atoms): 126 to 372 s each on 16 vCPUs (AMD EPYC, Intel Xeon).", "r²SCAN bands of a bulk crystal, in VASP (6 atoms): 3,902 s on 32 vCPUs (Intel Xeon).", "PBEsol relaxation of a bulk crystal, in VASP, 2 runs (6 atoms): 68 to 197 s each on 16 vCPUs (Intel Xeon).", "PBEsol bands of a bulk crystal, in VASP (6 atoms): 1,772 s on 32 vCPUs (Intel Xeon).", "RPBE relaxation of a bulk crystal, in VASP, 2 runs (6 atoms): 61 to 312 s each on 16 vCPUs (AMD EPYC).", "RPBE bands of a bulk crystal, in VASP (6 atoms): 1,816 s on 32 vCPUs (AMD EPYC).", "PBEsol bands with spin–orbit coupling of a bulk crystal, in VASP (6 atoms): 18,335 s on 32 vCPUs (AMD EPYC).", "PBEsol relaxation of a wire, in VASP, which ended unfinished, 4 runs (15 atoms): 648 to 798 s each on 32 vCPUs (AMD EPYC, Intel Xeon).", "PBEsol relaxation of a wire, in VASP, 2 runs (15 atoms): 140 to 247 s each on 32 vCPUs (AMD EPYC, Intel Xeon).", "r²SCAN relaxation of a wire, in VASP, 2 runs (15 atoms): 510 to 593 s each on 32 vCPUs (AMD EPYC).", "r²SCAN single point of a wire, in VASP, 5 runs (15 atoms): 277 to 534 s each on 32 vCPUs (AMD EPYC, Intel Xeon).", "r²SCAN relaxation of a wire, in VASP, which ended unfinished (15 atoms): 1,298 s on 32 vCPUs (AMD EPYC).", "r²SCAN bands of a wire, in VASP (15 atoms): 1,257 s on 32 vCPUs (AMD EPYC).", "r²SCAN single point of a bulk crystal, in VASP (6 atoms): 480 s on 16 vCPUs (AMD EPYC).", "PBEsol bands of a wire, in VASP (15 atoms): 964 s on 32 vCPUs (Intel Xeon).", "PBEsol single point of a wire, in VASP (15 atoms): 179 s on 32 vCPUs (AMD EPYC).", "PBEsol single point of a bulk crystal, in VASP (6 atoms): 273 s on 16 vCPUs (AMD EPYC).", "RPBE bands of a wire, in VASP (15 atoms): 600 s on 32 vCPUs (Intel Xeon).", "RPBE single point of a wire, in VASP (15 atoms): 120 s on 32 vCPUs (AMD EPYC).", "RPBE single point of a bulk crystal, in VASP (6 atoms): 220 s on 16 vCPUs (Intel Xeon)."]}